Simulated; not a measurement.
{"formula": "Hf3Zr3Pt4", "space_group": "Pm", "property": "Bader charges", "method": {"name": "r²SCAN, with Bader's analysis of the density", "program": "our DFT code", "known_error": "In our tests on over 100 crystals, our DFT code's and VASP's mean charges of an element differed by 0.01 e in the median, and by about 0.3 e at most, in perchlorates, where our DFT code's match a calculation with all the electrons."}, "notes": ["Sites are numbered by element in the order of the structure's list, and are given only where an element's atoms differ by 0.05 e or more.", "A Bader charge is not an oxidation state: in a salt it's usually smaller, and in an alloy it also counts how the atoms share the space.", "Our own script averages the atoms' charges, and gives any maximum of the density on a bond between two like atoms of a non-metal or metalloid to those atoms.", "Electrons between the atoms, as in an electride, count as an atom's unless the density has a maximum there.", "The values leave out spin–orbit coupling."], "caution": "The crystal's structure or ground state is in some doubt; see the notes after the results.", "structure": {"cell": {"a": 6.584, "b": 4.192, "c": 7.242, "beta": 91.22}, "sites": [["Hf", "1a", 0, 0, 0], ["Hf", "1a", 0.494, 0, 0.5001], ["Hf", "1b", 0.6686, 0.5, 0.1696], ["Zr", "1b", 0.1656, 0.5, 0.3266], ["Zr", "1b", 0.3254, 0.5, 0.8269], ["Zr", "1b", 0.8239, 0.5, 0.6692], ["Pt", "1a", 0.1256, 0, 0.6418], ["Pt", "1a", 0.3743, 0, 0.1432], ["Pt", "1a", 0.6297, 0, 0.8574], ["Pt", "1a", 0.8589, 0, 0.3524]], "relaxed_in": "r²SCAN", "starting_structure": "a calculated one from the Alexandria database"}, "values": {"mean_charges_e": {"Hf": 1.35, "Zr": 1.55, "Pt": -2.17}, "charges_of_unlike_sites_e": {"Hf1": 1.22, "Hf2": 1.22, "Hf3": 1.6, "Pt1": -2.16, "Pt2": -2.17, "Pt3": -2.15, "Pt4": -2.21}, "mean_basin_volumes_Å3": {"Hf": 16.5, "Zr": 15.2, "Pt": 26.2}}, "ground_state": {"method": "r²SCAN", "program": "our DFT code", "energy_above_hull_meV_per_atom": 101, "magnetic_order": "none"}, "notes_on_the_results": {"notes": ["The remaining notes are on the crystal's structure and ground state.", "Started from a learned potential's guess instead, DFT relaxes the crystal into another form, with space group Pm and 19.66 Å³ per atom, which is 32 meV per atom lower, and which the energy above the hull doesn't count."]}, "run_times": {"this_property": ["Our DFT code, r²SCAN single point with Bader charges (10 atoms, 450 k-points): 32 s on 16 vCPUs (Intel Xeon)."]}}